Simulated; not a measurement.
{"formula": "PtSnF6", "space_group": "C2/m", "property": "effective masses", "method": {"name": "r²SCAN+rVV10 without spin–orbit coupling or phonons, as the bare bands' conductivity masses, averaged over each edge's carriers at 300 K", "program": "The DFT code and BoltzTraP2 26.3.1"}, "notes": ["The layers lie in the bc plane.", "A carrier's mass is the harmonic mean over directions.", "The distance to the next band is the least at one k-point, among the states within 0.1 eV of the edge.", "Spin–orbit coupling on its heavy atoms can change the masses markedly.", "Coordinates of k are in the reciprocal axes of the conventional cell.", "The remaining notes are on the crystal's structure and ground state.", "In our tests on compounds of Rh, Ir, Pd, Pt or Au with oxygen or a halogen, the gap in r²SCAN+rVV10 was typically 30 to 50% narrower than HSE06's, which may itself be too wide.", "With spin–orbit coupling a gap in r²SCAN+rVV10 is usually too narrow, so it needn't be nearer the real one than the gap without."], "caution": "Some of these results are doubtful; see the notes after them.", "structure": {"cell": {"a": 8.936, "b": 5.595, "c": 4.811, "beta": 109.67}, "sites": [["Pt", "2a", 0, 0, 0], ["Sn", "2d", 0, 0.5, 0.5], ["F", "4i", 0.3107, 0, 0.595], ["F", "8j", 0.0948, 0.2462, 0.8111]], "relaxed_in": "r²SCAN+rVV10", "starting_structure": "a calculated one from the Alexandria database"}, "values": {"electron_mass_mₑ": 2.4, "electron_masses_by_direction_mₑ": {"along b": 1.1, "at 2° from c": 3.2, "at 2° from the normal to the bc plane": 30}, "electron_mass_within_layers_mₑ": 1.6, "electron_density_of_states_mass_mₑ": 5.2, "effective_density_of_conduction_states_at_300_K_per_cm3": 3e+20, "conduction_bottom_at": "near k = (0, 0.49, 0.5)", "distance_to_the_next_conduction_band_eV": 2.52, "hole_mass_mₑ": 12, "hole_masses_by_direction_mₑ": {"at 18° from the normal to the bc plane": 6.2, "at 18° from c": 20, "along b": 24}, "hole_mass_within_layers_mₑ": 19, "hole_density_of_states_mass_mₑ": 12, "effective_density_of_valence_states_at_300_K_per_cm3": 1.1e+21, "valence_top_at": "zone-boundary point k = (0, 0, 0.5)", "distance_to_the_next_valence_band_eV": 0.2}, "ground_state": {"method": "r²SCAN+rVV10", "program": "dft", "energy_above_hull_meV_per_atom": 91, "magnetic_order": "none"}, "notes_on_the_results": {"notes": ["The gap of these bands, 1.97 eV, is well under HSE06's with spin–orbit coupling, 3.30, so their edges may be other states than the real ones, or have other shapes.", "The remaining notes are on the crystal's structure and ground state.", "The crystal's relaxation moved far from the starting structure.", "The crystal's relaxation began in space group P-1 with 8 atoms in the primitive cell, and ended within 0.03 Å of the higher symmetry of space group C2/m."], "on_the_method": {"known_error": "We have no test on bands as narrow as its holes', whose masses depend strongly on the functional, and whose real carriers often hop as small polarons."}}, "run_times": {"this_property": ["r²SCAN+rVV10 single point with band energies, 5 runs (8 atoms, 80 k-points): from 6 s (bands at 271 k-points) to 10 s (bands at 320 k-points) on 16 vCPUs (AMD EPYC), summing to 41 s.", "BoltzTraP2, band interpolation and Boltzmann transport (8 atoms, 4 bands, 747 irreducible k-points): 15 s on 4 vCPUs (AMD EPYC).", "r²SCAN+rVV10 single point with band energies (8 atoms, 80 k-points, bands at 1 k-point): 9 s on 4 vCPUs (AMD EPYC).", "Together these used 13 vCPU-minutes."]}}